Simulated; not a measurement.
{"series": "Ions by the loss of X from PBr2X, in the gas", "what_changes": "the ligand X", "about": "These values are gathered from the members' own records, and the series may have further members that aren't given here. A pair of members is compared in the methods that have both. The methods disagree on it if two put it in opposite orders, each by more than any stated margin, and it's otherwise too close to tell if one is within that margin. Signs are counted likewise. A percentage is null where the mean size is within the margin. Agreement between methods doesn't show that they're right.", "quantities": [{"quantity": "the threshold at 0 K of dissociative attachment, with the electron on what is lost, in eV", "methods_and_checks": ["A threshold is the least energy that an electron has to bring for the parts at rest, with no barrier or resonance calculated, and a negative one means that the step gives out energy. Single points in PySCF, in a triple-zeta basis with diffuse functions (quadruple zeta for CCSD(T)), on ωB97X-D3(BJ) structures, with a shared spin–orbit shift and, unless the value is vertical, zero-point energy. A member may never have been made. Each ion has the lowest form that any start reached. Other isomers weren't searched for, and may lie lower. Thresholds of attachment aren't checked against measurements."], "members": [{"member": "e⁻ + PHBr2 → PBr2 + H⁻ (X = H)", "ωB97M-V": 2.3, "PBE0-D3(BJ)": 2.32, "r²SCAN-D4": 2.2, "B2GP-PLYP-D3(BJ)": 2.44, "CCSD(T)": 2.34}, {"member": "e⁻ + PFBr2 → PBr2 + F⁻ (X = F)", "ωB97M-V": 1.61, "PBE0-D3(BJ)": 1.49, "r²SCAN-D4": 1.52, "B2GP-PLYP-D3(BJ)": 1.44, "CCSD(T)": 1.52}, {"member": "e⁻ + PClBr2 → PBr2 + Cl⁻ (X = Cl)", "ωB97M-V": -0.32, "PBE0-D3(BJ)": -0.34, "r²SCAN-D4": -0.4, "B2GP-PLYP-D3(BJ)": -0.38, "CCSD(T)": -0.37}, {"member": "e⁻ + PBr3 → PBr2 + Br⁻ (X = Br)", "ωB97M-V": -0.7, "PBE0-D3(BJ)": -0.69, "r²SCAN-D4": -0.76, "B2GP-PLYP-D3(BJ)": -0.71, "CCSD(T)": -0.75}], "agreement": {"margin": 0.05, "all methods": {"on_each_member's_sign": {"agree": 4, "disagree": 0}, "on_each_pair's_order": {"agree": 6, "disagree": 0}}, "PBE0-D3(BJ) against ωB97M-V": {"on_each_member's_sign": {"agree": 4, "disagree": 0}, "on_each_pair's_order": {"agree": 6, "disagree": 0}, "mean_difference": -0.0275, "mean_absolute_difference_as_percent_of_the_mean_size": 3.4, "mean_absolute_difference_in_changes_between_members_as_percent_of_their_mean_size": 4.1}, "r²SCAN-D4 against ωB97M-V": {"on_each_member's_sign": {"agree": 4, "disagree": 0}, "on_each_pair's_order": {"agree": 6, "disagree": 0}, "mean_difference": -0.0825, "mean_absolute_difference_as_percent_of_the_mean_size": 6.7, "mean_absolute_difference_in_changes_between_members_as_percent_of_their_mean_size": 1.2}, "B2GP-PLYP-D3(BJ) against ωB97M-V": {"on_each_member's_sign": {"agree": 4, "disagree": 0}, "on_each_pair's_order": {"agree": 6, "disagree": 0}, "mean_difference": -0.025, "mean_absolute_difference_as_percent_of_the_mean_size": 7.7, "mean_absolute_difference_in_changes_between_members_as_percent_of_their_mean_size": 9.0}, "CCSD(T) against ωB97M-V": {"on_each_member's_sign": {"agree": 4, "disagree": 0}, "on_each_pair's_order": {"agree": 6, "disagree": 0}, "mean_difference": -0.0375, "mean_absolute_difference_as_percent_of_the_mean_size": 4.7, "mean_absolute_difference_in_changes_between_members_as_percent_of_their_mean_size": 3.6}}}, {"quantity": "the threshold at 0 K of dissociative ionisation, in eV", "methods_and_checks": ["A threshold is the least energy that an electron has to bring for the parts at rest, with no barrier or resonance calculated, and a negative one means that the step gives out energy. Single points in PySCF, in a triple-zeta basis with diffuse functions (quadruple zeta for CCSD(T)), on ωB97X-D3(BJ) structures, with a shared spin–orbit shift and, unless the value is vertical, zero-point energy. A member may never have been made. Each ion has the lowest form that any start reached. Other isomers weren't searched for, and may lie lower. The check that follows covers only the members that are marked as within it. On 16 measured thresholds of dissociative ionisation (of halomethanes, three hydrides and three carbonyls), ωB97M-V is off by a mean of 0.25 eV (2.1%), which passes the limit of 3% that was set beforehand, as do its trends."], "members": [{"member": "e⁻ + PHBr2 → PBr2⁺ + H + 2 e⁻ (X = H)", "ωB97M-V": 11.43, "PBE0-D3(BJ)": 11.39, "r²SCAN-D4": 11.35, "B2GP-PLYP-D3(BJ)": 11.34, "CCSD(T)": 11.47}, {"member": "e⁻ + PFBr2 → PBr2⁺ + F + 2 e⁻ (X = F)", "ωB97M-V": 13.31, "PBE0-D3(BJ)": 13.2, "r²SCAN-D4": 13.27, "B2GP-PLYP-D3(BJ)": 13.19, "CCSD(T)": 13.27}, {"member": "e⁻ + PClBr2 → PBr2⁺ + Cl + 2 e⁻ (X = Cl)", "ωB97M-V": 11.63, "PBE0-D3(BJ)": 11.67, "r²SCAN-D4": 11.64, "B2GP-PLYP-D3(BJ)": 11.53, "CCSD(T)": 11.56}, {"member": "e⁻ + PBr3 → PBr2⁺ + Br + 2 e⁻ (X = Br)", "ωB97M-V": 10.9, "PBE0-D3(BJ)": 11.06, "r²SCAN-D4": 11.04, "B2GP-PLYP-D3(BJ)": 10.92, "CCSD(T)": 10.92}], "agreement": {"margin": 0.05, "all methods": {"on_each_member's_sign": {"agree": 4, "disagree": 0}, "on_each_pair's_order": {"agree": 6, "disagree": 0}}, "PBE0-D3(BJ) against ωB97M-V": {"on_each_member's_sign": {"agree": 4, "disagree": 0}, "on_each_pair's_order": {"agree": 6, "disagree": 0}, "mean_difference": 0.0125, "mean_absolute_difference_as_percent_of_the_mean_size": 0.7, "mean_absolute_difference_in_changes_between_members_as_percent_of_their_mean_size": 12.0}, "r²SCAN-D4 against ωB97M-V": {"on_each_member's_sign": {"agree": 4, "disagree": 0}, "on_each_pair's_order": {"agree": 6, "disagree": 0}, "mean_difference": 0.0075, "mean_absolute_difference_as_percent_of_the_mean_size": 0.6, "mean_absolute_difference_in_changes_between_members_as_percent_of_their_mean_size": 9.6}, "B2GP-PLYP-D3(BJ) against ωB97M-V": {"on_each_member's_sign": {"agree": 4, "disagree": 0}, "on_each_pair's_order": {"agree": 6, "disagree": 0}, "mean_difference": -0.0725, "mean_absolute_difference_as_percent_of_the_mean_size": 0.7, "mean_absolute_difference_in_changes_between_members_as_percent_of_their_mean_size": 5.8}, "CCSD(T) against ωB97M-V": {"on_each_member's_sign": {"agree": 4, "disagree": 0}, "on_each_pair's_order": {"agree": 6, "disagree": 0}, "mean_difference": -0.0125, "mean_absolute_difference_as_percent_of_the_mean_size": 0.4, "mean_absolute_difference_in_changes_between_members_as_percent_of_their_mean_size": 5.2}}}, {"quantity": "the threshold at 0 K of dissociative attachment, with the electron on what remains, in eV", "methods_and_checks": ["A threshold is the least energy that an electron has to bring for the parts at rest, with no barrier or resonance calculated, and a negative one means that the step gives out energy. Single points in PySCF, in a triple-zeta basis with diffuse functions (quadruple zeta for CCSD(T)), on ωB97X-D3(BJ) structures, with a shared spin–orbit shift and, unless the value is vertical, zero-point energy. A member may never have been made. Each ion has the lowest form that any start reached. Other isomers weren't searched for, and may lie lower. Thresholds of attachment aren't checked against measurements."], "members": [{"member": "e⁻ + PHBr2 → PBr2⁻ + H (X = H)", "ωB97M-V": 1.22, "PBE0-D3(BJ)": 1.21, "r²SCAN-D4": 1.26, "B2GP-PLYP-D3(BJ)": 1.2, "CCSD(T)": 1.19}, {"member": "e⁻ + PFBr2 → PBr2⁻ + F (X = F)", "ωB97M-V": 3.1, "PBE0-D3(BJ)": 3.02, "r²SCAN-D4": 3.18, "B2GP-PLYP-D3(BJ)": 3.04, "CCSD(T)": 2.99}, {"member": "e⁻ + PClBr2 → PBr2⁻ + Cl (X = Cl)", "ωB97M-V": 1.42, "PBE0-D3(BJ)": 1.49, "r²SCAN-D4": 1.55, "B2GP-PLYP-D3(BJ)": 1.38, "CCSD(T)": 1.28}, {"member": "e⁻ + PBr3 → PBr2⁻ + Br (X = Br)", "ωB97M-V": 0.69, "PBE0-D3(BJ)": 0.88, "r²SCAN-D4": 0.95, "B2GP-PLYP-D3(BJ)": 0.78, "CCSD(T)": 0.64}], "agreement": {"margin": 0.05, "all methods": {"on_each_member's_sign": {"agree": 4, "disagree": 0}, "on_each_pair's_order": {"agree": 6, "disagree": 0}}, "PBE0-D3(BJ) against ωB97M-V": {"on_each_member's_sign": {"agree": 4, "disagree": 0}, "on_each_pair's_order": {"agree": 6, "disagree": 0}, "mean_difference": 0.0425, "mean_absolute_difference_as_percent_of_the_mean_size": 5.4, "mean_absolute_difference_in_changes_between_members_as_percent_of_their_mean_size": 12.0}, "r²SCAN-D4 against ωB97M-V": {"on_each_member's_sign": {"agree": 4, "disagree": 0}, "on_each_pair's_order": {"agree": 6, "disagree": 0}, "mean_difference": 0.128, "mean_absolute_difference_as_percent_of_the_mean_size": 7.9, "mean_absolute_difference_in_changes_between_members_as_percent_of_their_mean_size": 9.6}, "B2GP-PLYP-D3(BJ) against ωB97M-V": {"on_each_member's_sign": {"agree": 4, "disagree": 0}, "on_each_pair's_order": {"agree": 6, "disagree": 0}, "mean_difference": -0.0075, "mean_absolute_difference_as_percent_of_the_mean_size": 3.3, "mean_absolute_difference_in_changes_between_members_as_percent_of_their_mean_size": 6.3}, "CCSD(T) against ωB97M-V": {"on_each_member's_sign": {"agree": 4, "disagree": 0}, "on_each_pair's_order": {"agree": 6, "disagree": 0}, "mean_difference": -0.0825, "mean_absolute_difference_as_percent_of_the_mean_size": 5.1, "mean_absolute_difference_in_changes_between_members_as_percent_of_their_mean_size": 5.2}}}]}